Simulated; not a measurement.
{"formula": "Rb3AuTe2", "space_group": "R-3c", "property": "Bader charges", "method": {"name": "r²SCAN+rVV10, with Bader's analysis of the density", "program": "our DFT code", "known_error": "In our tests on over 100 crystals, our DFT code's and VASP's mean charges of an element differed by 0.01 e in the median, and by about 0.3 e at most, in perchlorates, where our DFT code's match a calculation with all the electrons."}, "notes": ["A Bader charge is not an oxidation state: in a salt it's usually smaller, and in an alloy it also counts how the atoms share the space.", "Our own script averages the atoms' charges, and gives any maximum of the density on a bond between two like atoms of a non-metal or metalloid to those atoms.", "The values leave out spin–orbit coupling.", "The remaining notes are on the crystal's structure and ground state.", "The gap in r²SCAN+rVV10 is typically 20 to 30% too narrow, by our tests.", "With spin–orbit coupling a gap in r²SCAN+rVV10 is usually too narrow, so it needn't be nearer the real one than the gap without."], "values": {"mean_charges_e": {"Rb": 0.78, "Au": -0.49, "Te": -0.93}, "mean_basin_volumes_Å3": {"Rb": 32.6, "Au": 42.5, "Te": 58.2}}, "structure": {"cell": {"a": 9.839, "c": 19.307}, "sites": [["Rb", "18e", 0.2979, 0, 0.25], ["Au", "6b", 0, 0, 0], ["Te", "12c", 0, 0, 0.1346]], "relaxed_in": "r²SCAN+rVV10", "starting_structure": "a calculated one from the Alexandria database"}, "ground_state": {"method": "r²SCAN+rVV10", "program": "our DFT code", "energy_above_hull_meV_per_atom": 0, "magnetic_order": "none"}, "notes_on_the_results": {"notes": ["The basins leave out 5% of the cell, where the density is under 0.001 electrons per bohr³."]}, "run_times": {"this_property": ["Our DFT code, r²SCAN+rVV10 single point with Bader charges (12 atoms, 80 k-points): 70 s on 4 vCPUs (Intel Xeon)."]}}